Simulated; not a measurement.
{"title": "InF leaving (*As)₂(*AsF)InF, on bare InAs(110) (after 1 F₂)", "sort": "desorption of a product", "process": "chemical etching, by neutral molecules or atoms in a vacuum, with no ions, light or solvent", "equation": "(*As)₂(*AsF)InF → the surface without it + InF(g)", "notation": "A star marks an atom that is bound to the rest of the solid, a dot a dangling bond, and (g) one molecule or atom in the gas.", "surface": "bare InAs(110). The surface had already been through *In + *As + F₂(g) → *In–F + *As–F. Each earlier step gave the lowest such product that a search found, whatever its barrier.", "series": [{"series": "A surface atom desorbs with its end groups (the earlier steps: 1 × F₂ on one cation; what leaves with it: F)", "what_changes": "the surface and its site", "here": "bare InAs(110); In"}, {"series": "A surface atom desorbs with its end groups (the surface: bare InAs(110); the earlier steps: 1 × X₂ on one In; what leaves with it: X; the atom: In)", "what_changes": "the halogen X", "here": "F"}], "method": {"slab": "The slab was cut from the bulk crystal, with 5 atomic layers and a bare, relaxed back. The lowest 2 are held. For this record DFT relaxed all but the 24 held atoms of the slab's 62 (In₃₀As₃₀F₂), in a periodic cell of 12.90 by 12.16 Å at 90° (1.57 nm²) that is 25 Å high.", "dft": "Plane-wave PAW DFT, with a cutoff of 570 eV (around which the plane waves fade out), a 2×2 mesh of k-points shifted from Γ by 0.5 and 0.5 of a step, Gaussian smearing of 0.01 eV and a dipole correction. Each gas is one molecule in a box, at the same cutoff. Structures were converged on r²SCAN+rVV10's own forces, to 0.03 eV/Å unless a doubt says otherwise, by our optimiser, in which a learned potential only chooses the next point. Each energy is then a single point with a search for lower electronic states, magnetic ones included. The values in HSE06-D3(BJ), rev-vdW-DF2 and RPBE are such single points on r²SCAN+rVV10's structures, and not those methods' own minima or saddles. RPBE has no dispersion term, so can put a state that dispersion binds, as it does a large adsorbed molecule, far too high.", "search": "Paths were searched with the potential PET-MAD (PET-MAD-S 1.6, learned from r²SCAN without spin), with D3(BJ) added. From 1 choice of reacting atoms it relaxed 95 poses with the bonds half made, tried to climb from 3 of them to saddles, and drove the bonds from 10 other starts, and found 10 paths, repeats included. 4 of the lowest paths were then tried in DFT. The record gives the lowest, preferring those without side reactions. Each saddle has a negative curvature in DFT, and was followed down on both sides. A lower path, or another reaction altogether, may exist. Beside those counts, a second search from 21 new starts, with another learned potential, offered DFT two further paths. The path that is given came from it. The lowest product was also sought by a second search, from new starts.", "zero_point_terms": "They are harmonic, from the vibrations of 13 atoms at and around the reacting bonds, with all the others held."}, "known_errors": ["This sort of step hasn't been checked against measurements. Where 17 saddles from the same search were set against experiments, mostly for small molecules on silicon and metals, r²SCAN+rVV10's energy from the gas was off by 0.38 eV on average (70% of their mean size), and too low in 16.", "In a random 44 steps with a whole barrier, a harder search from another seed moved that by a mean 0.04 eV (3%), and lowered no highest saddle by over 0.05 eV, but in two it found only a barrier 0.3 or 0.5 eV (5 or 48%) higher. Of eight with a partial or stray path, it lowered one by 1.05 eV (75% of those barriers' mean). Of 11 with no barrier, it gave a saddle in one. ", "Energies are electronic ones, extrapolated to no smearing, with no zero-point, thermal or entropy terms and no spin–orbit coupling. They hold for this slab and coverage, and the slab's size wasn't varied for this case.", "A surface that earlier steps prepared may not be in its lowest form. "], "doubts": ["Some of these results are doubtful; see the notes after them."], "reacting_bonds": {"mechanism_searched": "The reacting In atom and its F are drawn away from every atom that holds them. They may rest on others before they desorb.", "site_and_mechanism": "directly", "bonds_to_break": ["In49–As43", "In49–As55", "In49–As59"]}, "outcome": "Three saddles were found on the path. The step's largest rise is from the surface before the step to the products apart. The group first moves to another site (In51–F61 formed), so the saddles are those of that move, and not of its leaving.", "values": [{"quantity": "barrier, for a move to another site", "definition": "The energy of saddle 1 less that of the surface before the step. It's the path's largest rise from a minimum to a later saddle. The path itself starts 1.41 eV above the latter, and no barrier between those two was calculated. Each method takes its own largest such value, among the sound states that it calculated, so in HSE06-D3(BJ) it's from the surface before the step to saddle 2.", "eV": {"r²SCAN+rVV10": 1.43, "HSE06-D3(BJ)": 1.64, "rev-vdW-DF2": 1.33, "RPBE": 1.47}, "agreement": "The slab's 3 methods with dispersion span 0.31 eV, or 22% of r²SCAN+rVV10's value.", "zero_point_term_to_add_eV": {"r²SCAN+rVV10": -0.02}}, {"quantity": "reverse barrier, for a move to another site", "definition": "The energy of saddle 1 less that of the path's end. It's the largest such rise on the way back from the path's end. Each method takes its own largest such value, among the sound states that it calculated, so in HSE06-D3(BJ) it's from the path's end to saddle 2.", "eV": {"r²SCAN+rVV10": 0.64, "HSE06-D3(BJ)": 0.71, "rev-vdW-DF2": 1.03, "RPBE": 1.2}, "agreement": "The slab's 3 methods with dispersion span 0.39 eV, or 61% of r²SCAN+rVV10's value.", "zero_point_term_to_add_eV": {"r²SCAN+rVV10": 0.01}}, {"quantity": "largest rise", "definition": "Each method's own largest rise from one state to a later one, between the reactants and the products, among the states that it calculated. In r²SCAN+rVV10 it's from the surface before the step to the products apart.", "eV": {"r²SCAN+rVV10": 2.42, "HSE06-D3(BJ)": 2.6, "rev-vdW-DF2": 1.65, "RPBE": 1.47}, "agreement": "The slab's 3 methods with dispersion span 0.95 eV, or 39% of r²SCAN+rVV10's value.", "zero_point_term_to_add_eV": {"r²SCAN+rVV10": -0.05}}, {"quantity": "reaction energy", "definition": "The energy of the products apart less that of the surface before the step. It's negative where the step releases energy. The surface after is the lowest of 2 relaxed forms.", "eV": {"r²SCAN+rVV10": 2.42, "HSE06-D3(BJ)": 2.6, "rev-vdW-DF2": 1.65, "RPBE": 1.15}, "agreement": "The slab's 3 methods with dispersion agree on the sign, and span 0.95 eV, or 39% of r²SCAN+rVV10's value. RPBE, without dispersion, has the same sign as r²SCAN+rVV10.", "zero_point_term_to_add_eV": {"r²SCAN+rVV10": -0.05}}, {"quantity": "reaction energy before anything leaves, for a move to another site", "definition": "The energy of the path's end less that of the surface before the step.", "eV": {"r²SCAN+rVV10": 0.78, "HSE06-D3(BJ)": 0.93, "rev-vdW-DF2": 0.3, "RPBE": 0.27}, "agreement": "The slab's 3 methods with dispersion agree on the sign, and span 0.63 eV, or 81% of r²SCAN+rVV10's value. RPBE, without dispersion, has the same sign as r²SCAN+rVV10.", "zero_point_term_to_add_eV": {"r²SCAN+rVV10": -0.03}}, {"quantity": "desorption energy of what leaves", "definition": "The energy of the products apart less that of the path's end. It includes the surface's relaxation afterwards, and no barrier to it was searched for.", "eV": {"r²SCAN+rVV10": 1.64, "HSE06-D3(BJ)": 1.67, "rev-vdW-DF2": 1.35, "RPBE": 0.88}, "agreement": "The slab's 3 methods with dispersion agree on the sign, and span 0.32 eV, or 20% of r²SCAN+rVV10's value. RPBE, without dispersion, has the same sign as r²SCAN+rVV10.", "zero_point_term_to_add_eV": {"r²SCAN+rVV10": -0.02}}], "notes": ["A separate search over sites and conformers found no product of this equation alone that lies more than 0.05 eV below this path's.", "In rev-vdW-DF2 the atoms' moments differ much from r²SCAN+rVV10's in saddle 2."], "states": {"about": "All of these are r²SCAN+rVV10's, unless a key names another method. An atom's number is its place in the cell, and a bonded neighbour is any atom within about 1.3 times the sum of the covalent radii, which at a saddle can be a mere contact. Energies count from the surface before the step, with any arriving gas far away. An imaginary wavenumber is from DFT's curvature along a direction that the optimiser's model gave, so its size is a lower limit. Atoms' moments are Hirshfeld's. A slab's gap and edges are those of the whole thin slab at its k-points, surface states and underside included, so they aren't the material's own. Those points omit Γ, so they can overstate even the slab's gap, and serve only to compare states. Where a molecule has no bound empty level, its LUMO is a state of its box. The dipole is the whole cell's, and is positive where its positive end is on top.", "in_order": [{"state": "the surface before the step", "is": "a minimum", "energy_eV": 0.0, "lengths_Å": {"In49–As43": 2.63, "In49–As55": 2.76, "In49–As59": 2.6}, "bonded_neighbours_Å": {"As43": "In28 2.61, In49 2.63, In39 2.64, In37 2.64", "In49": "F61 1.98, As59 2.60, As43 2.63, As55 2.76", "As55": "F62 1.78, In51 2.65, In40 2.67, In49 2.76", "As59": "In53 2.59, In49 2.60, In38 2.64"}, "bader_charges_e": {"As43": -0.84, "In49": 1.14, "As55": 0.1, "As59": -0.64}, "gap_eV": {"r²SCAN+rVV10": 1.73, "HSE06-D3(BJ)": 2.05}, "band_edges_from_the_vacuum_eV": {"r²SCAN+rVV10": {"highest_filled": -5.82, "lowest_empty": -4.09}, "HSE06-D3(BJ)": {"highest_filled": -5.98, "lowest_empty": -3.94}}, "dipole_e_Å": -0.37}, {"state": "the path's start", "is": "a minimum", "energy_eV": 1.41, "lengths_Å": {"In49–As43": 2.76, "In49–As55": 2.71, "In49–As59": 3.23}, "other_bonds_since_the_reactants": "In51–F61 formed"}, {"state": "saddle 1", "is": "a saddle", "energy_eV": 1.43, "lengths_Å": {"In49–As43": 2.8, "In49–As55": 2.77, "In49–As59": 3.69}, "imaginary_wavenumber_per_cm": 22, "bonded_neighbours_Å": {"As43": "In39 2.64, In28 2.65, In37 2.66, In49 2.80", "In49": "F61 2.24, As55 2.77, As43 2.80", "As55": "F62 1.78, In40 2.64, In51 2.67, In49 2.77", "As59": "In53 2.59, In38 2.64"}, "bader_charges_e": {"As43": -0.8, "In49": 0.85, "As55": 0.1, "As59": -0.48}, "moments_muB": {"cell": -2.0, "As59": -0.78, "In49": -0.45, "As43": -0.13}, "gap_eV": {"r²SCAN+rVV10": 0.6, "HSE06-D3(BJ)": 0.85}, "dipole_e_Å": -0.11, "other_bonds_since_the_reactants": "In51–F61 formed"}, {"state": "intermediate 1", "is": "a minimum", "energy_eV": 1.37, "lengths_Å": {"In49–As43": 2.95, "In49–As55": 2.99, "In49–As59": 4.37}, "other_bonds_since_the_reactants": "In49–As56 and In51–F61 formed"}, {"state": "saddle 2", "is": "a saddle", "energy_eV": 1.4, "lengths_Å": {"In49–As43": 3.12, "In49–As55": 3.03, "In49–As59": 4.09}, "imaginary_wavenumber_per_cm": 68, "bonded_neighbours_Å": {"As43": "In28 2.65, In37 2.66, In39 2.72, In49 3.12", "In49": "F61 2.22, As56 3.02, As55 3.03, As43 3.12", "As55": "F62 1.79, In40 2.66, In51 2.67, In49 3.03", "As59": "In53 2.61, In38 2.65"}, "bader_charges_e": {"As43": -0.71, "In49": 0.81, "As55": 0.14, "As59": -0.42}, "moments_muB": {"cell": 0.0, "As59": -0.53, "In49": 0.23}, "gap_eV": {"r²SCAN+rVV10": 0.26, "HSE06-D3(BJ)": 0.43}, "dipole_e_Å": -0.07, "other_bonds_since_the_reactants": "In49–As56 and In51–F61 formed"}, {"state": "intermediate 2", "is": "a minimum", "energy_eV": 0.89, "lengths_Å": {"In49–As43": 4.38, "In49–As55": 3.25, "In49–As59": 4.5}, "other_bonds_since_the_reactants": "As43–As59, In49–As56 and In51–F61 formed"}, {"state": "saddle 3", "is": "a saddle", "energy_eV": 0.96, "lengths_Å": {"In49–As43": 5.44, "In49–As55": 4.59, "In49–As59": 5.77}, "imaginary_wavenumber_per_cm": 15, "bonded_neighbours_Å": {"As43": "As59 2.57, In28 2.63, In37 2.66, In39 2.86", "In49": "F61 2.18, As56 3.05", "As55": "F62 1.81, In40 2.65, In51 2.67", "As59": "As43 2.57, In53 2.68, In38 2.78"}, "bader_charges_e": {"As43": -0.62, "In49": 0.72, "As55": 0.18, "As59": -0.36}, "gap_eV": {"r²SCAN+rVV10": 1.21, "HSE06-D3(BJ)": 1.57}, "dipole_e_Å": 0.17, "other_bonds_since_the_reactants": "In49–As56 and In51–F61 formed"}, {"state": "the path's end", "is": "a minimum", "energy_eV": 0.78, "lengths_Å": {"In49–As43": 6.64, "In49–As55": 5.69, "In49–As59": 7.37}, "bonded_neighbours_Å": {"As43": "As59 2.57, In28 2.63, In37 2.66, In39 2.86", "In49": "F61 2.18, As58 3.11, As56 3.26", "As55": "F62 1.82, In40 2.65, In51 2.68", "As59": "As43 2.57, In53 2.68, In38 2.78"}, "bader_charges_e": {"As43": -0.61, "In49": 0.72, "As55": 0.2, "As59": -0.35}, "gap_eV": {"r²SCAN+rVV10": 1.24, "HSE06-D3(BJ)": 1.59}, "dipole_e_Å": 0.11, "other_bonds_since_the_reactants": "As43–As59, In49–As56, In49–As58 and In51–F61 formed"}, {"state": "the surface after the step", "is": "a minimum", "bonded_neighbours_Å": {"As43": "As59 2.56, In28 2.63, In37 2.67, In39 2.84", "As55": "F62 1.80, In51 2.64, In40 2.67", "As59": "As43 2.56, In53 2.67, In38 2.78"}, "bader_charges_e": {"As43": -0.61, "As55": 0.23, "As59": -0.34}, "gap_eV": {"r²SCAN+rVV10": 1.27, "HSE06-D3(BJ)": 1.62}, "band_edges_from_the_vacuum_eV": {"r²SCAN+rVV10": {"highest_filled": -5.5, "lowest_empty": -4.23}, "HSE06-D3(BJ)": {"highest_filled": -5.65, "lowest_empty": -4.03}}, "dipole_e_Å": -0.08, "other_bonds_since_the_reactants": "As43–As59 formed"}, {"state": "the leaving gas", "is": "a molecule of InF", "bonded_neighbours_Å": {"In49": "F61 1.99"}, "bader_charges_e": {"In49": 0.77}, "homo_lumo_gap_eV": {"r²SCAN+rVV10": 4.71, "HSE06-D3(BJ)": 5.19}}]}, "structures": {"about": "Positions in Å of the reacting groups and the atoms that hold them, with the vacuum along +z. The minima and saddles are r²SCAN+rVV10's. The slab is periodic in its plane, so two bonded atoms may be printed a cell apart.", "the path's start": "In28 4.30 12.14 10.62; In37 2.22 9.13 12.85; In38 2.13 15.08 12.79; In39 6.43 9.06 12.74; In40 6.39 15.42 12.46; As43 4.36 10.70 12.85; In49 5.01 11.66 15.35; In51 8.60 12.30 14.58; In53 -0.10 12.55 14.46; As55 6.43 13.84 14.55; As56 6.42 7.84 15.11; As58 10.75 7.81 15.12; As59 2.33 13.40 14.83; F61 7.22 11.12 15.75; F62 6.70 14.96 15.90", "saddle 1": "In28 4.30 12.15 10.62; In37 2.22 9.15 12.85; In38 2.12 15.07 12.81; In39 6.42 9.06 12.66; In40 6.38 15.36 12.54; As43 4.37 10.72 12.86; In49 5.29 11.28 15.44; In51 8.64 12.33 14.54; In53 -0.07 12.58 14.44; As55 6.36 13.70 14.60; As56 6.38 7.89 15.07; As58 10.75 7.84 15.12; As59 2.35 13.42 14.85; F61 7.48 11.03 15.82; F62 6.68 14.80 15.97", "saddle 2": "In28 4.28 12.13 10.63; In37 2.23 9.18 12.79; In38 2.21 15.03 12.81; In39 6.35 9.18 12.62; In40 6.44 15.21 12.68; As43 4.26 10.88 12.97; In49 5.74 10.73 15.71; In51 8.78 12.35 14.57; In53 0.09 12.54 14.37; As55 6.38 13.53 14.75; As56 6.39 7.87 14.98; As58 10.78 7.87 15.11; As59 2.62 13.13 14.61; F61 7.93 10.93 15.96; F62 6.74 14.70 16.05", "saddle 3": "In28 4.25 12.16 10.55; In37 2.12 9.09 12.71; In38 2.41 14.92 12.75; In39 6.35 9.35 12.89; In40 6.60 15.06 12.80; As43 4.00 10.97 12.89; In49 7.11 9.81 17.19; In51 9.01 12.46 14.68; In53 0.36 12.42 14.28; As55 6.83 13.93 15.18; As56 6.46 7.75 15.03; As58 10.77 7.74 15.11; As59 3.01 12.79 14.42; F61 8.67 10.88 16.10; F62 7.69 15.39 15.82", "the path's end": "In28 4.24 12.16 10.56; In37 2.12 9.09 12.72; In38 2.42 14.92 12.75; In39 6.35 9.34 12.95; In40 6.60 15.04 12.80; As43 4.00 10.96 12.89; In49 8.76 8.98 17.07; In51 9.05 12.51 14.70; In53 0.38 12.44 14.27; As55 6.90 14.03 15.23; As56 6.48 7.75 15.10; As58 10.71 7.65 15.04; As59 3.03 12.78 14.41; F61 8.97 10.95 16.16; F62 7.82 15.51 15.73"}, "notes_on_the_results": {"doubts": ["The path's start lies 1.41 eV above the surface before the step. No path up to it was converged, so a higher saddle may lie there.", "The total spin changes between the surface before the step and the path's start. The crossing between the spin states wasn't calculated, and may lie higher or slow the step.", "The total spin changes between saddle 1 and intermediate 1. The crossing between the spin states wasn't calculated, and may lie higher or slow the step.", "By the path's start In49 and F61 have already moved by over 1 Å, with In51–F61 formed. No saddle was located for that, and one may lie higher.", "The program warned of the electronic state or energy of the path's start (uncompensated moments, unconfirmed state).", "The program warned of the electronic state or energy of saddle 1 (uncompensated moments)."]}, "run_times": ["search for the lowest product with the learned potential PET-MAD and D3(BJ), 2 runs (62 atoms): 126 to 130 s each on 16 vCPUs (AMD EPYC).", "r²SCAN+rVV10 relaxation, with the learned potential PET-MAD choosing the steps, 7 runs (60 to 62 atoms): 51 to 670 s each on 16 vCPUs (AMD EPYC, Intel Xeon).", "r²SCAN+rVV10 single point, with a search for lower electronic states, 15 runs (60 to 62 atoms): 138 to 986 s each on 16 vCPUs (AMD EPYC, Intel Xeon).", "r²SCAN+rVV10 relaxation of a molecule in the DFT code, with the learned potential PET-MAD choosing the steps, 2 runs (2 atoms): 16 to 17 s each on 8 vCPUs (AMD EPYC).", "r²SCAN+rVV10 single point of a molecule in the DFT code, with a search for lower electronic states, 2 runs (2 atoms): 16 to 18 s each on 8 vCPUs (AMD EPYC).", "relaxations with the learned potential PET-MAD and D3(BJ) (62 atoms): 40 s on 8 vCPUs (Intel Xeon).", "search for the step's paths with the learned potential PET-MAD and D3(BJ) (62 atoms): 839 s on 16 vCPUs (AMD EPYC).", "starts for a second search with the learned potential PET-MAD and D3(BJ) (62 atoms): 60 s on 8 vCPUs (Intel Xeon).", "searches for saddles and their ends with a learned potential, and not DFT (62 atoms): 34 s on one shared H100.", "single points on a second search's paths with the learned potential PET-MAD and D3(BJ) (62 atoms): 40 s on 4 vCPUs (AMD EPYC).", "r²SCAN+rVV10 search for saddles and their ends in the DFT code, with the learned potential PET-MAD choosing the steps (62 atoms): 12,347 s on 16 vCPUs (AMD EPYC).", "first guesses at the step's saddles with the learned potential PET-MAD and D3(BJ) (62 atoms): 127 s on 16 vCPUs (AMD EPYC).", "relaxations with a learned potential, and not DFT (60 atoms): 10 s on one shared H100.", "checks of the proposed structures with the learned potential PET-MAD and D3(BJ) (62 atoms): 30 s on 8 vCPUs (AMD EPYC).", "rev-vdW-DF2 single point of a molecule in the DFT code, with a search for lower electronic states (2 atoms): 26 s on 8 vCPUs (Intel Xeon).", "RPBE single point of a molecule in the DFT code, with a search for lower electronic states (2 atoms): 8 s on 8 vCPUs (AMD EPYC).", "HSE06-D3(BJ) single point of a molecule in the DFT code, with a search for lower electronic states (2 atoms): 15 s on 8 vCPUs (AMD EPYC).", "rev-vdW-DF2 single point, with a search for lower electronic states (62 atoms): 123 s on 16 vCPUs (AMD EPYC).", "RPBE single point, with a search for lower electronic states (62 atoms): 122 s on 16 vCPUs (Intel Xeon).", "HSE06-D3(BJ) single point, with a search for lower electronic states (62 atoms): 28 s on one H100.", "rev-vdW-DF2 single points on 5 structures in the DFT code, with a search for lower electronic states (62 atoms): 2,982 s on 16 vCPUs (Intel Xeon).", "RPBE single points on 5 structures in the DFT code, with a search for lower electronic states (62 atoms): 1,338 s on 16 vCPUs (Intel Xeon).", "HSE06-D3(BJ) single points on 5 structures in the DFT code, with a search for lower electronic states (62 atoms): 140 s on one H100.", "r²SCAN+rVV10 force constants by finite differences in the DFT code, 6 runs (60 to 62 atoms): 1,390 to 11,838 s each on 16 vCPUs (AMD EPYC, Intel Xeon).", "r²SCAN+rVV10 force constants by finite differences in the DFT code (2 atoms): 78 s on 8 vCPUs (Intel Xeon)."]}